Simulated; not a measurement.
{"formula": "CaFeP", "space_group": "P4/nmm", "property": "magnetic ground state among collinear orders", "method": {"name": "r²SCAN+rVV10", "program": "dft", "known_error": "On metals of V to Ni other than oxides and halides in our tests, it told rightly whether a magnet has a net moment or is an antiferromagnet in 82 of 96, made strong magnets' net moments 14% too large on average, and gave moments to 13 of 22 that have no magnetic order. Its competing phases and elements may have used any of our builds. Put on one zero, their energies agreed within 0.13 meV per atom in nine of ten, but about one magnetic run in fifty ended in another state."}, "notes": ["The moments are spins alone, and a site's is that within a sphere whose radius is about 0.4 of its atom's shortest bond.", "Moments that are too large can reverse the polarisation's sign, as they do in iron.", "r²SCAN puts the magnetic metals Cr, Fe and Co too low in energy beside many of their compounds, so one that has been made can seem unstable, most of all where that element is among its competing phases.", "In our tests, without rVV10, r²SCAN made most magnetic metals' net moments too large, a few by over half. A weak moment can be several times too large, and even a large one may not be real.", "In square sheets of Fe in tetrahedra, r²SCAN gives moments that are too large, and often a gap. Real crystals with such sheets are mostly metals, with smaller moments or, as in FeSe and LiFeAs, no magnetic order."], "caution": "Some of these results are doubtful; see the notes after them.", "values": {"magnetic_order": "ferromagnetic", "kind_of_order_is_decided_in_this_method": false, "net_moment_μB_per_formula_unit": 2.97, "magnetisation_T": 0.66, "site_moments_μB": {"Fe": 2.87, "P": 0.06}, "spin_polarisation_at_fermi_level_percent": -46, "list_of_orders": [{"order": "parallel spins", "energy_meV_per_magnetic_atom": 0}, {"order": "spins opposed in none of the Fe–Fe pairs at 2.73 Å and all at 7.10 Å", "energy_meV_per_magnetic_atom": 0.3}, {"order": "spins opposed in half of the Fe–Fe pairs at 2.73 Å and none at 7.10 Å", "energy_meV_per_magnetic_atom": 244}, {"order": "spins opposed in half of the Fe–Fe pairs at 2.73 Å and all at 7.10 Å", "energy_meV_per_magnetic_atom": 338}, {"order": "spins opposed in all of the Fe–Fe pairs at 2.73 Å and none at 7.10 Å", "energy_meV_per_magnetic_atom": 462}]}, "structure": {"origin_choice": 2, "cell": {"a": 3.858, "c": 7.102}, "sites": [["Ca", "2c", 0.25, 0.25, 0.3353], ["Fe", "2a", 0.75, 0.25, 0], ["P", "2c", 0.25, 0.25, 0.784]], "relaxed_in": "r²SCAN+rVV10", "starting_structure": "a calculated one from the Alexandria database"}, "ground_state": {"method": "r²SCAN+rVV10", "program": "dft", "energy_above_hull_meV_per_atom": 94}, "notes_on_the_results": {"notes": ["By their coarse meshes of k-points, the list's energies can be several meV off.", "The polarisation is averaged over about 0.1 eV, and is negative since it favours the minority spin.", "The crystal's relaxation moved far from the starting structure.", "The crystal's strongest bonds, judged by their lengths, formed layers before its relaxation, and now form a three-dimensional network.", "The magnetic order is undecided, since the lowest states are too close to rank with confidence. One of them has opposed spins and no net moment, and the values are for another.", "This is the lowest state found from 28 collinear starts. The list's distances and energies, per Fe, are from rougher runs with fewer k-points, on one structure close to the final one. With the two compared states relaxed and with the full k-points, the best other state lies 0.4 meV per Fe higher. The list leaves out further states, from +496 up."]}}